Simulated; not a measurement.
{"material": "amorphous SiO₂/largely crystalline HfO₂ with an oxide layer of 50% Gd and 50% Sm, at 3.6×10¹⁴ cations/cm²", "family": "thinner and thicker dipole layers between amorphous silica and largely crystalline hafnia", "design": {"dopant": "Sm", "codopant": "Gd", "share": 50, "cations": 4}, "added_cations_1e14_per_cm2": {"Gd": 1.81, "Sm": 1.81}, "method": "Learned potentials made this structure. NEP89 quenched the two films, and PET-MAD relaxed them, and then, with every mass set to 25 u, melted the middle of the stack at 5000 K, held it at 3200 K for 4.5 ps, cooled it to 1400 K in 9 ps and then to 100 K, and relaxed it. r²SCAN in VASP at 420 eV (PAW, Γ point, dipole correction) then relaxed it for up to 12 steps, towards 0.12 eV/Å. Atoms tagged 0 stayed where the potentials put them, and those tagged 2 moved as one body. A threshold shift is the vacuum step of a blank, which is the same stack with a layer of HfO₂, less this stack's. The learned potential is poor for open 4f shells, so it melted Y in place of Gd, and only the DFT relaxation tells the two apart. There Gd is trivalent, with its 4f electrons held in the core, so their levels are left out of the gap. The learned potential is poor for open 4f shells, so it melted Y in place of Sm, and only the DFT relaxation tells the two apart. There Sm is trivalent, with its 4f electrons held in the core, so their levels are left out of the gap. Our DFT code has no PAW file of Eu, Gd or Yb with 4f in the core, so VASP calculated these cells. The undoped ones are our DFT code's. The blank's layer has as many cations as this one. What HSE06 adds to the blank is taken from a blank with eight. No cell was tested for whether bonds still join the silica to the hafnia.", "check_against_measurements": "At this dose the method failed its check. With La, Al and Y, mean shifts from the blank were 0.165 V off, where predicting no shift gives 0.166, though the three came out in the measured order. From the stack with no layer, which wasn't the check's zero, they were 0.05 V off. The measured values were interpolated or scaled from other doses, and the other elements and quantities are unchecked at this one. Measured with Gd alone, in other stacks: about −0.35 V from a cap of unknown dose, though +0.11 V without the gate's silicon overlayer (Caraveo-Frescas et al., Applied Physics Letters, 2012). No measured shift was compared for Sm.", "limits": "There is no silicon channel, gate metal or fixed charge, and the layer was put at the interface by hand. The potentials have no explicit long-range electrostatics. PET-MAD's energies favour large dipoles more than r²SCAN's do, so it probably exaggerates differences between layers. The slab's free faces can set its gap. The melt's height is fixed by an assumed volume for each oxide, which the added thickness mostly repeats.", "note": "This is one small glass. Its step scatters from glass to glass by 0.6 to 1.2 V, depending on the layer, so only the mean of many is a prediction. A state's shares are of its weight inside VASP's PAW spheres, and another division would give other shares.", "caution": "Some of these results are doubtful; see the notes after them.", "zero_of_the_shifts": "The blank only adds HfO₂ to HfO₂, which should shift nothing, yet its vacuum step lies 0.21 ± 0.05 V from that of the stack with no layer, for an unknown cause. So the zero of these shifts is unsure by about that much, and those from the blank were mostly more negative than the measured ones.", "threshold_shift_of_all_cells_V": {"mean": -0.301, "standard_error": 0.076, "cells": 128, "mean_from_the_stack_with_no_layer": -0.088}, "r2SCAN": {"vacuum_step_hafnia_less_silica_eV": -1.5, "slab_gap_eV": 4.237, "highest_filled_state_shares": {"O": 0.91, "Si": 0.0, "Hf": 0.05, "Sm": 0.0, "Gd": 0.03}, "lowest_empty_state_shares": {"O": 0.15, "Si": 0.0, "Hf": 0.85, "Sm": 0.0, "Gd": 0.0}, "threshold_shift_V": -0.138, "largest_force_left_eV_per_angstrom": 0.243, "dopants": {"Gd": {"effective_coordination_number": 4.42, "oxygen_bond_angstrom": 2.256, "share_of_its_oxygens_on_Si": 0.45, "share_of_its_oxygens_on_Hf": 0.64}, "Sm": {"effective_coordination_number": 5.44, "oxygen_bond_angstrom": 2.343, "share_of_its_oxygens_on_Si": 0.36, "share_of_its_oxygens_on_Hf": 0.73}}, "Si_O_Si_bridges": 42, "oxygens_on_one_Si": 12, "O_O_bonds": 0}, "HSE06_on_that_structure": {"slab_gap_eV": 5.358}, "structure_from_the_learned_potentials": {"cell_angstrom": [10.5, 10.5, 28.0], "elements": "O O Si O Si O Si O O O O Si O Si O O Si O O O O O O Si O O O O Si O O O Si Si Si O O Si O O Si O Si O O Si Si O O Si O Si Si O Si Si O O O O O O O O O O O Si O O Si Si O O Hf Hf O O O Hf Hf O O O O Hf Hf O Hf O Hf Hf O O O O O O O Hf Hf O O O O O O O O O Hf Hf O O O Hf Hf O O Hf O Hf O O O O Hf O Hf Hf O Hf Hf O O O O O Hf O Hf O O O O O Sm Sm O O O O Gd Gd", "tags": "0000110011101101010100000011000010000101101100111010111101000110010010101112212211121221222121112122111121111221121212222122211122211222121212211111111111", "positions_angstrom": [[2.664, 7.051, 7.558], [5.564, 3.476, 8.029], [6.219, 0.589, 7.059], [2.446, 10.055, 8.969], [5.313, 4.138, 11.718], [7.457, 10.035, 10.707], [6.163, 3.412, 6.528], [1.375, 8.033, 5.525], [10.155, 7.809, 12.518], [7.348, 9.183, 13.585], [1.596, 8.267, 17.411], [8.824, 4.387, 7.346], [4.644, 3.594, 13.07], [6.354, 8.673, 14.864], [7.292, 1.156, 8.171], [0.878, 5.884, 11.031], [5.41, 6.345, 6.035], [4.12, 7.115, 9.915], [6.736, 7.254, 5.726], [9.775, 0.001, 9.484], [0.376, 8.959, 7.776], [8.032, 5.595, 8.026], [9.531, 3.603, 8.587], [0.558, 3.048, 8.609], [3.46, 4.846, 8.607], [6.916, 9.828, 6.324], [5.614, 8.456, 11.737], [6.161, 3.674, 15.142], [0.179, 8.973, 6.178], [4.008, 6.889, 5.341], [3.392, 2.081, 8.629], [5.607, 4.732, 5.711], [0.579, 4.298, 11.287], [7.649, 8.38, 6.516], [3.836, 6.4, 8.484], [9.908, 4.815, 6.206], [5.872, 1.86, 6.062], [1.231, 6.861, 18.138], [5.21, 6.528, 7.634], [0.877, 8.514, 10.328], [8.28, 3.099, 11.71], [7.77, 8.082, 8.127], [5.4, 7.069, 10.924], [9.263, 7.003, 10.035], [9.162, 8.438, 5.879], [3.307, 0.58, 8.007], [7.973, 6.814, 9.104], [9.468, 4.179, 11.428], [6.711, 6.651, 10.097], [0.934, 4.253, 6.1], [1.346, 3.7, 12.56], [4.21, 3.451, 8.893], [8.217, 0.618, 9.655], [5.117, 5.804, 11.975], [0.742, 9.638, 9.177], [6.548, 9.784, 12.077], [0.987, 2.714, 5.479], [4.553, 3.517, 10.464], [1.383, 4.032, 7.63], [1.86, 5.415, 5.467], [4.829, 0.07, 7.755], [1.081, 3.254, 10.103], [8.334, 1.951, 10.561], [2.594, 0.757, 6.552], [7.766, 3.491, 6.547], [6.889, 3.924, 11.542], [0.278, 0.039, 5.671], [2.464, 6.873, 5.938], [5.829, 0.604, 12.569], [0.528, 1.597, 7.86], [0.024, 7.302, 11.037], [1.073, 1.298, 6.33], [4.615, 5.231, 16.852], [1.442, 9.639, 15.207], [8.632, 5.245, 18.503], [2.512, 8.671, 22.238], [1.042, 8.674, 20.845], [1.701, 5.505, 17.355], [9.013, 8.682, 20.638], [2.514, 1.669, 22.238], [8.572, 9.02, 18.325], [10.239, 10.166, 18.942], [7.574, 3.488, 18.825], [1.367, 10.422, 22.659], [10.492, 1.62, 17.232], [2.513, 5.167, 22.236], [10.43, 3.42, 21.123], [4.904, 1.85, 16.815], [7.767, 5.172, 22.222], [3.811, 6.92, 22.608], [5.176, 6.921, 21.133], [3.843, 1.588, 18.457], [3.81, 10.42, 22.613], [7.641, 0.182, 18.554], [10.277, 6.82, 18.847], [0.338, 3.215, 15.221], [9.013, 1.671, 20.64], [8.414, 2.669, 13.25], [1.045, 5.17, 20.84], [5.174, 10.421, 21.135], [3.506, 5.089, 18.535], [4.956, 6.89, 18.969], [7.674, 7.178, 18.517], [2.533, 0.072, 17.979], [3.759, 8.675, 20.652], [9.647, 4.862, 16.827], [10.164, 3.531, 18.975], [4.89, 3.473, 18.963], [2.505, 3.218, 18.139], [6.289, 8.672, 20.839], [5.177, 3.42, 21.132], [1.198, 2.158, 13.779], [7.873, 2.338, 16.651], [6.291, 1.669, 20.846], [5.995, 7.055, 14.904], [10.432, 6.922, 21.121], [3.462, 8.763, 18.631], [9.064, 6.924, 22.591], [6.62, 10.419, 22.657], [7.766, 8.673, 22.224], [9.017, 5.173, 20.638], [0.701, 3.592, 17.184], [1.366, 3.421, 22.659], [9.062, 10.424, 22.601], [3.763, 1.668, 20.652], [4.781, 10.327, 19.048], [3.206, 8.65, 15.247], [2.944, 1.636, 14.408], [7.768, 1.67, 22.228], [10.428, 10.424, 21.125], [3.811, 3.417, 22.608], [6.059, 6.967, 17.22], [8.753, 1.823, 18.463], [6.291, 5.172, 20.838], [6.622, 3.425, 22.654], [1.369, 6.919, 22.654], [2.461, 6.888, 19.204], [9.061, 3.423, 22.594], [0.702, 10.234, 17.088], [3.763, 5.167, 20.652], [6.16, 3.442, 17.196], [1.045, 1.672, 20.843], [6.622, 6.923, 22.652], [3.108, 6.962, 14.446], [6.955, 8.718, 16.399], [7.166, 5.274, 17.006], [8.502, 3.692, 15.106], [4.641, 5.39, 14.452], [9.554, 9.23, 16.528], [4.963, 9.552, 14.696], [4.242, 8.178, 16.906], [0.057, 0.648, 13.33], [5.052, 1.705, 14.308], [9.948, 9.306, 14.017]]}, "structure_after_r2SCAN": {"cell_angstrom": [10.5, 10.5, 28.0], "elements": "O O Si O Si O Si O O O O Si O Si O O Si O O O O O O Si O O O O Si O O O Si Si Si O O Si O O Si O Si O O Si Si O O Si O Si Si O Si Si O O O O O O O O O O O Si O O Si Si O O Hf Hf O O O Hf Hf O O O O Hf Hf O Hf O Hf Hf O O O O O O O Hf Hf O O O O O O O O O Hf Hf O O O Hf Hf O O Hf O Hf O O O O Hf O Hf Hf O Hf Hf O O O O O Hf O Hf O O O O O Sm Sm O O O O Gd Gd", "tags": "0000110011101101010100000011000010000101101100111010111101000110010010101112212211121221222121112122111121111221121212222122211122211222121212211111111111", "positions_angstrom": [[2.664, 7.051, 7.558], [5.564, 3.476, 8.029], [6.219, 0.589, 7.059], [2.446, 10.055, 8.969], [5.45, 4.121, 11.63], [7.51, 9.979, 10.556], [6.163, 3.412, 6.528], [1.375, 8.033, 5.525], [10.145, 7.763, 12.479], [7.423, 9.238, 13.359], [1.891, 8.198, 16.958], [8.824, 4.387, 7.346], [4.8, 3.529, 12.957], [6.471, 8.652, 14.631], [7.292, 1.156, 8.171], [0.833, 5.826, 11.003], [5.41, 6.345, 6.035], [4.096, 7.125, 9.905], [6.736, 7.254, 5.726], [9.825, -0.014, 9.458], [0.376, 8.959, 7.776], [8.032, 5.595, 8.026], [9.531, 3.603, 8.587], [0.558, 3.048, 8.609], [3.46, 4.846, 8.607], [6.916, 9.828, 6.324], [5.638, 8.439, 11.644], [6.35, 3.707, 14.943], [0.179, 8.973, 6.178], [4.008, 6.889, 5.341], [3.392, 2.081, 8.629], [5.607, 4.732, 5.711], [0.686, 4.243, 11.34], [7.649, 8.38, 6.516], [3.836, 6.4, 8.484], [9.908, 4.815, 6.206], [5.872, 1.86, 6.062], [1.522, 6.812, 17.742], [5.21, 6.528, 7.634], [0.897, 8.47, 10.307], [8.302, 2.922, 11.705], [7.77, 8.082, 8.127], [5.405, 7.054, 10.865], [9.26, 6.975, 10.018], [9.162, 8.438, 5.879], [3.307, 0.58, 8.007], [7.975, 6.811, 9.086], [9.627, 3.933, 11.798], [6.7, 6.618, 10.038], [0.934, 4.253, 6.1], [1.707, 3.766, 12.482], [4.21, 3.451, 8.893], [8.261, 0.59, 9.563], [5.17, 5.77, 11.885], [0.768, 9.618, 9.174], [6.576, 9.773, 11.899], [0.987, 2.714, 5.479], [4.641, 3.486, 10.425], [1.383, 4.032, 7.63], [1.86, 5.415, 5.467], [4.829, 0.07, 7.755], [1.064, 3.212, 10.11], [8.406, 1.932, 10.446], [2.594, 0.757, 6.552], [7.766, 3.491, 6.547], [7.04, 3.952, 11.459], [0.278, 0.039, 5.671], [2.464, 6.873, 5.938], [5.808, 0.594, 12.266], [0.528, 1.597, 7.86], [0.026, 7.266, 11.002], [1.073, 1.298, 6.33], [4.898, 5.202, 16.656], [1.587, 9.777, 14.905], [8.926, 5.234, 18.176], [2.792, 8.62, 21.898], [1.321, 8.623, 20.505], [1.993, 5.423, 17.012], [9.292, 8.631, 20.298], [2.794, 1.618, 21.898], [8.85, 8.991, 18.043], [10.556, 10.055, 18.651], [7.84, 3.492, 18.544], [1.646, 10.371, 22.319], [10.74, 1.578, 16.984], [2.793, 5.116, 21.896], [10.71, 3.369, 20.782], [5.26, 1.792, 16.585], [8.046, 5.122, 21.882], [4.091, 6.869, 22.268], [5.456, 6.87, 20.792], [4.11, 1.521, 18.133], [4.09, 10.369, 22.273], [7.948, 0.163, 18.256], [10.585, 6.775, 18.492], [0.547, 3.108, 14.927], [9.293, 1.62, 20.3], [8.146, 2.274, 13.168], [1.324, 5.119, 20.499], [5.454, 10.37, 20.795], [3.738, 5.003, 18.247], [5.252, 6.897, 18.68], [7.972, 7.145, 18.197], [2.844, -0.017, 17.585], [4.038, 8.624, 20.312], [9.963, 4.852, 16.527], [10.438, 3.498, 18.652], [5.135, 3.419, 18.67], [2.773, 3.148, 17.792], [6.568, 8.621, 20.499], [5.457, 3.369, 20.792], [1.557, 2.111, 13.561], [8.15, 2.379, 16.36], [6.57, 1.618, 20.506], [6.166, 7.027, 14.642], [10.711, 6.87, 20.781], [3.773, 8.693, 18.305], [9.343, 6.874, 22.25], [6.9, 10.368, 22.317], [8.045, 8.622, 21.884], [9.296, 5.122, 20.297], [0.957, 3.532, 16.856], [1.646, 3.37, 22.319], [9.341, 10.373, 22.261], [4.042, 1.617, 20.312], [5.047, 10.274, 18.727], [3.305, 8.706, 15.063], [3.228, 1.659, 14.379], [8.048, 1.619, 21.888], [10.708, 10.373, 20.785], [4.09, 3.366, 22.268], [6.334, 6.931, 16.934], [8.995, 1.834, 18.141], [6.57, 5.122, 20.498], [6.901, 3.374, 22.313], [1.648, 6.868, 22.314], [2.735, 6.85, 18.832], [9.341, 3.372, 22.253], [0.952, 10.227, 16.815], [4.042, 5.116, 20.312], [6.428, 3.442, 16.938], [1.324, 1.621, 20.503], [6.902, 6.872, 22.312], [3.156, 7.089, 14.173], [7.165, 8.693, 16.125], [7.47, 5.256, 16.69], [8.687, 3.803, 14.74], [4.619, 5.378, 14.3], [9.794, 9.24, 16.256], [5.092, 9.546, 14.508], [4.505, 8.082, 16.596], [0.355, 0.723, 12.94], [5.384, 1.682, 14.14], [10.035, 9.466, 13.773]]}, "notes_on_the_results": {"known_limit": "Where our DFT code holds a lanthanide's 4f shell in the core, it uses pslibrary's PAW files with an added f projector. That projector was set by agreement with VASP, so a repeat in VASP isn't wholly independent. "}, "run_times": ["melt and quench of 2 cells with the learned potential PET-MAD, 64 runs (154 atoms): 2,703 to 4,880 s each on 4 vCPUs (AMD EPYC).", "r²SCAN relaxation in VASP, 128 runs (154 atoms): 825 to 3,685 s each on 16 vCPUs (AMD EPYC, Intel Xeon).", "HSE06 single point in VASP, 4 runs (154 atoms): 1,452 to 1,565 s each on 16 vCPUs (AMD EPYC)."]}